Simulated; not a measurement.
{"formula": "KAg2SbS4", "space_group": "I-42m", "property": "relaxed structure and ground state", "method": {"name": "optB86b-vdW", "program": "VASP 6.6.1", "in_general": "The crystal is relaxed with density functional theory in VASP, a plane-wave PAW code, using optB86b-vdW, a nonlocal van der Waals functional, with spin. DFT starts from a learned potential's guess (PET-MAD or PET-OMat) where that lies near the starting structure, and from the starting structure too where the guess goes far. A few collinear magnetic orders are tried wherever a moment survives, and the relaxation keeps the starting symmetry unless such an order lowers it. All this is at 0 K, for perfectly ordered crystals, without zero-point energy, spin–orbit coupling or a Hubbard U. VASP gives the energies, forces and stresses, and our own optimiser moves the atoms and the cell, with the stress corrected for the finite cutoff."}, "values": {"volume_Å3_per_atom": 24.87, "density_g_per_cm3": 4.21, "formation_energy_eV_per_atom": -0.395, "band_gap_eV": 0.1, "least_direct_gap_eV": 0.93, "magnetic_order": "none"}, "structure": {"cell": {"a": 6.874, "c": 8.422}, "sites": [["K", "2a", 0, 0, 0], ["Ag", "4d", 0, 0.5, 0.25], ["Sb", "2b", 0, 0, 0.5], ["S", "8i", 0.2012, 0.2012, 0.3396]], "relaxed_in": "optB86b-vdW", "starting_structure": "a measured one from the Crystallography Open Database", "before_relaxation": {"space_group": "I-42m", "cell": {"a": 6.886, "c": 8.438}, "sites": [["K", "2a", 0, 0, 0], ["Ag", "4d", 0, 0.5, 0.25], ["Sb", "2b", 0, 0, 0.5], ["S", "8i", 0.199, 0.199, 0.342]]}}, "measured": ["Measured at an unlisted temperature: a = 6.886 Å and c = 8.438 Å (Schimek et al., Journal of Solid State Chemistry, 1996; COD 1509659). The relaxed volume is 0.5% smaller. In the measured cell, the relaxed fractional coordinates put every atom within 0.03 Å of its measured place."], "notes_on_the_results": {"notes": ["Relaxed KAg₂SbS₄: space group I-42m, 8 atoms in the primitive cell, 24.87 Å³ per atom, 4.21 g/cm³", "Neighbours: K has 8 S (4 at 3.20 and 4 at 3.46 Å) [KS₈ triangular dodecahedron]. Ag has 4 S at 2.59 Å [AgS₄, with angles of 95 and 146°]. Sb has 4 S at 2.38 Å [SbS₄ tetrahedron]. S has 1 Sb at 2.38 Å, 2 Ag at 2.59 Å and 2 K at 3.20 and 3.46 Å.", "Formation energy: −0.395 eV per atom, from bcc K (space group Im-3m), fcc Ag (space group Fm-3m), rhombohedral Sb (space group R-3m) and orthorhombic S₈ (space group Fddd).", "Magnetism: no moments survive from a start with parallel spins.", "Band gap (optB86b-vdW): 0.10 eV, indirect, from the zone-boundary point k = (0, 0, 1) to Γ. The least direct gap is 0.93 eV, at the zone-boundary point k = (0, 0, 1). Here k is in the reciprocal axes of the conventional cell."]}, "run_times": {"this_calculation": ["VASP, optB86b-vdW single point, 3 runs (8 atoms): from 39 s (3×3×3 k-mesh, spin-polarised, light settings) to 87 s (5×5×5 k-mesh) on 16 vCPUs, summing to 3.1 min.", "The learned potential PET-OMat, finite-difference Hessian to precondition DFT's relaxation (8 atoms): 9 s on 4 vCPUs (AMD EPYC).", "VASP, optB86b-vdW relaxation (8 atoms, 75 k-points, 4 steps): 2.1 min on 16 vCPUs (Intel Xeon).", "VASP, optB86b-vdW single point with band energies (8 atoms, 5×5×5 k-mesh, bands at 73 k-points): 1.9 min on 16 vCPUs (AMD EPYC).", "Together these used 1.9 vCPU-hours."]}}